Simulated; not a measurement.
{"property": "binding energies and charge levels of a defect pair", "host": "monoclinic HfO₂", "formula": "HfO2", "space_group": "P2_1/c", "defect": "Sc on a site of Hf next to an interstitial F", "symbol": "Sc_Hf–F_i", "method": "The defects' values and the gaps are calculated by DFT, and not measured. The main ones are the hybrid HSE06's, with PBE0's and r²SCAN's beside them where those were obtained. The program is the DFT code, a plane-wave PAW code, at 420 eV, with one mean-value k-point in each supercell. In every functional the cell is held at r²SCAN's lattice, and the host's sites and the distances between them are r²SCAN's. At each charge r²SCAN relaxed many starts in the small cell (sites, bonds made or broken, spins and random moves), and the best of those in the main cell. HSE06 then relaxed the best few at the charges that might be stable, with further starts where a carrier might settle on one atom. PBE0, whose gap is wider, relaxed HSE06's lowest states again. Charged cells have Kumagai and Oba's correction (Phys. Rev. B 89, 195205), by our own code, with the static permittivity. Band edges are the perfect crystal's in the same functional, a hybrid's from a coarse mesh plus r²SCAN's change to a fine one, and they aren't shifted to the measured gap. As a check of the size, r²SCAN's lowest structures were relaxed again in the large cell. There is no spin–orbit coupling, dispersion term or vibrational energy. Each run's spin is collinear and fixed. Open shells with no net spin were tried only on dangling bonds in a covalent crystal, or where some moments had turned over by themselves. Holes on separate anions were mostly tried only with parallel spins, so their net spin is undecided.", "known_error": "Against 60 measured levels of pairs, most of them in Si and none a deep one in an oxide, this method's HSE06 missed by 0.09 eV on average and by at most 0.42, so close levels or spins may be in the wrong order, and 14 of the 60 came out metastable or at or beyond a band's edge. Against 18 measured binding energies HSE06 missed by 0.21 eV on average and by at most 0.74, nearly always binding too strongly. Other functionals' values weren't checked against measurements. Levels in wide-gap oxides and nitrides are probably less sure, since they move with the share of exact exchange. The large cell moved about 95% of r²SCAN's levels and bindings by 0.09 eV or less, though it tends to move a layered host's further. Searching 61 defects again, with three times the random moves, found a lower state in HSE06 for 5 of them, by 0.2 to 0.5 eV, and at 7 of 183 stable charges.", "definitions": "The two parts are nearest neighbours of their kinds of site, and an interstitial lies beside its partner or on an atom beside it. A binding energy is the separate parts' energy less the pair's, so it's positive where they attract. At a fixed charge the parts share it in the cheapest way that their counted states allow, which may leave a hole (h⁺) or an electron (e⁻) to the crystal. At a given Fermi level each has its own stable charge, and electrons come and go at that level. A neutral defect is the lowest of its neutral state and its charged ones with their carriers given to the crystal, at the band's edge or self-trapped. Each charge has the lowest sites, shape and spin that were found for it, so a level may join states on unlike sites. Levels are thermodynamic. Stable charges, structures and unlabelled values are HSE06's. A level at or just beyond an edge is of a localised state, and may lie inside the real gap, above all where HSE06's is too narrow. Another functional's values are for the same charges, from its own valence band, and may lie outside its own gap. They're left out where no such state was obtained in it, or its lowest isn't counted. A state isn't counted if a carrier has over 30% of its weight spread on the far half of the atoms, so shallow, hydrogen-like levels are missing, and such a donor or acceptor shows as charged across the gap. Nor is one in which the host breaks down at an extreme charge, by joining its anions with more holes than the parts bring or by further atoms leaving their sites, though most that have a milder charge's shape do count, as do most pairs with v_O at +2. Such states weren't searched in full. A state's energy is its cell's less the perfect cell's, with its electrons exchanged at the valence band's top and no reservoir for its atoms. Its nearest atoms are in Å from its middle. An atom's moment is the spin in its share of the cell, which can be a neighbour's dangling bond's. A small v is a vacancy.", "notes_with_values_in_HSE06_unless_they_name_another_method": ["Some of these results are doubtful; see the notes after them."], "band_gap_eV": {"HSE06": 5.69, "PBE0": 6.45, "r2SCAN": 4.59}, "binding_energies": {"at_fixed_charge": [{"reaction": "Sc_Hf(0) + F_i(0) → Sc_Hf–F_i(0)", "doubt": "Undecided, since in HSE06 it would move by +0.8 eV with the rearranged states that aren't counted.", "binding_eV": {"HSE06": 0.92, "PBE0": 0.91}}, {"reaction": "Sc_Hf(-1) + F_i(0) → Sc_Hf–F_i(-1)", "binding_eV": {"HSE06": 0.22, "PBE0": 0.22, "r2SCAN": 0.21, "r2SCAN_in_the_large_cell": 0.2}}, {"reaction": "Sc_Hf(-1) + F_i(-1) → Sc_Hf–F_i(-2)", "binding_eV": {"HSE06": -0.12, "PBE0": -0.12, "r2SCAN": -0.11, "r2SCAN_in_the_large_cell": -0.12}}], "by_fermi_level_in_HSE06": [{"fermi_level": "the host's own trapped hole's", "reaction": "Sc_Hf(+1) + F_i(+1) + 2 e⁻ → Sc_Hf–F_i(0)", "doubt": "Undecided, since in HSE06 it would move by +0.3 eV with the rearranged states that aren't counted.", "binding_eV": {"HSE06": 0.34}}, {"fermi_level": "mid-gap", "reaction": "Sc_Hf(-1) + F_i(-1) → Sc_Hf–F_i(-2)", "binding_eV": {"HSE06": -0.12}}, {"fermi_level": "the conduction band's bottom", "reaction": "Sc_Hf(-1) + F_i(-1) → Sc_Hf–F_i(-2)", "binding_eV": {"HSE06": -0.12}}], "between_neutral_defects_in_HSE06": {"doubt": "Undecided, since in HSE06 it would move by +1.1 eV with the rearranged states that aren't counted.", "binding_eV": {"HSE06": 0.92}, "with_their_carriers_in_the_crystal": []}}, "stable_charges_in_HSE06": [0, -1, -2], "charge_transition_levels": [{"transition": "(0/-1)", "above_valence_band_eV": {"HSE06": 1.26, "PBE0": 1.64, "r2SCAN": 0.25, "r2SCAN_in_the_large_cell": 0.26}, "below_conduction_band_in_HSE06_eV": 4.43}, {"transition": "(-1/-2)", "above_valence_band_eV": {"HSE06": 1.62, "PBE0": 2.0, "r2SCAN": 0.93, "r2SCAN_in_the_large_cell": 0.94}, "below_conduction_band_in_HSE06_eV": 4.07}], "parts_alone": {"Sc_Hf": {"stable_charges_in_HSE06": [1, 0, -1], "charge_transition_levels": [{"transition": "(+1/0)", "above_valence_band_eV": {"HSE06": 0.27, "PBE0": 0.65}, "below_conduction_band_in_HSE06_eV": 5.42}, {"transition": "(0/-1)", "above_valence_band_eV": {"HSE06": 0.56, "PBE0": 0.94}, "below_conduction_band_in_HSE06_eV": 5.13}]}, "F_i": {"stable_charges_in_HSE06": [1, 0, -1], "charge_transition_levels": [{"transition": "(+1/0)", "above_valence_band_eV": {"HSE06": 0.52, "PBE0": 0.9, "r2SCAN": -0.06, "r2SCAN_in_the_large_cell": -0.06}, "below_conduction_band_in_HSE06_eV": 5.17}, {"transition": "(0/-1)", "above_valence_band_eV": {"HSE06": 1.28, "PBE0": 1.66, "r2SCAN": 0.61, "r2SCAN_in_the_large_cell": 0.62}, "below_conduction_band_in_HSE06_eV": 4.41}]}}, "states": [{"method": "HSE06", "charge": 0, "stable_for_fermi_levels_eV": [0.0, 1.26], "net_spin_μB": 0, "structure": "One O lies between the sites, with 1 O at 1.41 Å, 1 Sc at 2.10 Å and 1 Hf at 2.24 Å. One F lies 0.83 Å from a 4-fold site of O, with 3 Hf at 2.06 to 2.17 Å and 5 O at 2.13 to 2.63 Å. One Sc lies on a 7-fold site of Hf, with 7 O at 1.99 to 2.23 Å.", "energy_eV": {"HSE06": 12782.936}, "of_which_Kumagai_Oba_correction_eV": 0, "nearest_atoms": ["O 0.77 0.59 0.07", "F -1.25 0.71 0.74", "Sc 0.49 -1.30 -0.81", "O 2.08 0.17 -0.26", "O 1.74 -2.67 -1.53", "Hf -2.30 -0.91 1.48", "O -1.09 -2.25 0.25", "Hf 0.20 1.79 1.87", "O 1.30 -1.90 1.10", "Hf -1.79 1.40 -1.25", "O -0.25 0.24 -2.20", "O -0.65 -2.31 -2.41", "O -2.92 -0.21 -0.52", "O -1.04 2.93 0.14", "O -1.01 0.21 3.08", "O 1.84 0.64 2.29", "O -3.42 0.62 2.22", "O 1.76 2.55 -1.55", "O 1.29 3.31 1.13"], "next_state_found": {"method": "HSE06", "higher_by_eV": {"HSE06": 0.15}, "net_spin_μB": 0, "structure": "One O lies between the sites, with 1 O at 1.41 Å and 2 Hf at 2.11 to 2.27 Å. One F lies 0.72 Å from a 4-fold site of O, with 3 Hf at 2.07 to 2.19 Å and 4 O at 2.12 to 2.42 Å. One Sc lies on a 7-fold site of Hf, with 7 O at 2.04 to 2.26 Å."}}, {"method": "HSE06", "charge": -1, "stable_for_fermi_levels_eV": [1.26, 1.62], "net_spin_μB": 1, "structure": "One O lies between the sites, with 5 O at 2.06 to 2.65 Å, 2 Hf at 2.14 to 2.17 Å, 1 F at 2.30 Å and 1 Sc at 2.43 Å. One F lies 0.83 Å from a 3-fold site of O, with 2 Hf at 2.16 to 2.23 Å, 1 Sc at 2.29 Å and 6 O at 2.30 to 2.60 Å. One Sc lies on a 7-fold site of Hf, with 7 O at 2.04 to 2.43 Å and 1 F at 2.29 Å. Its largest moments, in μB, are 0.65 on O and 0.33 on O.", "energy_eV": {"HSE06": 12784.194}, "of_which_Kumagai_Oba_correction_eV": 0.15, "nearest_atoms": ["O -0.92 0.11 1.03", "F -0.22 -0.88 -0.93", "Sc 1.13 0.77 -0.10", "O 0.08 2.40 0.52", "O -1.08 -1.42 2.40", "O 0.39 1.42 -1.99", "Hf -2.07 0.39 2.82", "O 1.86 -0.73 1.27", "Hf -1.69 -1.80 0.36", "Hf -1.26 0.37 -2.45", "O 2.75 1.90 -1.15", "O 2.34 1.84 1.49", "O -0.03 -1.04 -3.27", "O 2.34 -0.79 -1.39", "O -2.72 -0.72 -1.34", "O 0.01 -2.91 0.62", "O -3.35 -0.72 1.25", "O -2.83 1.87 1.46", "O -0.40 1.51 3.22", "Hf 1.61 -2.20 -2.79"], "next_state_found": {"method": "HSE06", "higher_by_eV": {"HSE06": 0.06}, "net_spin_μB": 1, "structure": "One Sc lies on a 7-fold site of Hf, with 7 O at 2.07 to 2.27 Å. One F lies between the sites, with 5 O at 2.11 to 2.56 Å and 3 Hf at 2.23 to 2.39 Å. Those two atoms are 3.14 Å apart. Its largest moments, in μB, are 0.70 on O and 0.21 on O."}}, {"method": "HSE06", "charge": -2, "stable_for_fermi_levels_eV": [1.62, 5.69], "net_spin_μB": 0, "structure": "One Sc lies on a 7-fold site of Hf, with 7 O at 2.09 to 2.43 Å and 1 F at 2.55 Å. One F lies between the sites, with 2 Hf at 2.13 to 2.22 Å, 6 O at 2.27 to 2.64 Å and 1 Sc at 2.55 Å. Those two atoms are 2.55 Å apart.", "energy_eV": {"HSE06": 12785.809}, "of_which_Kumagai_Oba_correction_eV": 0.481, "nearest_atoms": ["Sc 1.14 0.17 -0.55", "F -1.14 -0.17 0.55", "O 0.18 1.89 0.16", "O -0.22 -1.30 -1.20", "O 0.45 0.92 -2.39", "Hf -2.03 -0.19 2.48", "O 1.88 -1.27 0.93", "Hf -1.56 -2.27 -0.04", "O 2.81 1.35 -1.51", "O 2.41 -1.34 -1.74", "O -1.02 -1.96 2.04", "O -2.83 1.35 1.16", "O 2.43 1.31 1.17", "O -3.30 -1.26 0.92", "O -0.34 0.90 2.83", "O -2.29 1.35 -1.48", "Hf -3.85 0.25 -0.48", "O -2.77 -1.27 -1.69"], "next_state_found": {"method": "HSE06", "higher_by_eV": {"HSE06": 0.03}, "net_spin_μB": 0, "structure": "One F lies between the sites, with 3 Hf at 2.13 to 2.48 Å and 6 O at 2.25 to 2.59 Å. One Sc lies on a 7-fold site of Hf, with 7 O at 2.05 to 2.35 Å. Those two atoms are 3.51 Å apart."}}], "search": {"charges_tried": [-4, -3, -2, -1, 0, 1, 2], "r2SCAN_relaxations_in_the_small_cell": 442, "r2SCAN_relaxations_in_the_main_cell": 50, "HSE06_relaxations": 45}, "host_crystal": {"lattice": "relaxed in r²SCAN", "primitive_cell_Å": ["5.1140 0.0000 -0.0063", "0.0000 5.1815 0.0000", "-0.8642 0.0000 5.2243"], "atoms_Å": ["Hf 0.8923 0.2168 1.5230", "Hf 3.3574 4.9648 3.6950", "Hf 3.7896 2.8075 1.0828", "Hf 0.4602 2.3740 4.1351", "O -0.1845 3.8465 2.7241", "O 4.4343 1.3350 2.4938", "O 4.0022 1.2557 5.1060", "O 0.2476 3.9258 0.1120", "O 1.6318 0.8613 3.4243", "O 2.6180 4.3202 1.7937", "O 2.1859 3.4521 4.4058", "O 2.0639 1.7294 0.8121"], "static_permittivity_in_r2SCAN_xx_yy_zz": [19.8, 18.3, 15.0], "supercells": {"small": {"atoms": 96, "nearest_image_Å": 10.6}, "main": {"atoms": 144, "nearest_image_Å": 12.4, "matrix": [[-1, 2, -1], [1, 2, 1], [2, -1, -1]], "k_point": [0.23, -0.23, -0.208]}, "large": {"atoms": 288, "nearest_image_Å": 15.9}}}, "notes_on_the_results": {"notes_with_values_in_HSE06_unless_they_name_another_method": ["Sc_Hf–F_i(0) is metastable: in r²SCAN the same atoms are 1.53 eV lower as another defect, which isn't counted and wasn't itself searched. There: One Sc lies on a 7-fold site of Hf, with 7 O at 2.11 to 2.30 Å and 1 F at 2.18 Å. One F lies on a 3-fold site of O, with 2 Hf at 2.13 to 2.24 Å, 1 Sc at 2.18 Å and 6 O at 2.48 to 2.75 Å. One O lies 0.78 Å from a 3-fold site of O, with 1 O at 1.47 Å, 2 Hf at 2.15 to 2.34 Å and 1 Sc at 2.30 Å.", "Sc_Hf–F_i(0) is metastable: in HSE06 the same atoms are 1.14 eV lower as another defect, which isn't counted and wasn't itself searched. There: One Sc lies on a 7-fold site of Hf, with 6 O at 2.04 to 2.30 Å and 1 F at 2.24 Å. One F lies on a 3-fold site of O, with 2 Hf at 2.14 to 2.23 Å, 1 Sc at 2.24 Å and 3 O at 2.53 to 2.70 Å. One O lies 0.84 Å from a 3-fold site of O, with 1 O at 1.45 Å and 3 Hf at 2.19 to 2.73 Å.", "Sc_Hf–F_i(0) has more of the host's atoms off their sites than at -2, so its further carriers may be held by the rearranged host as much as by the defect.", "Sc_Hf–F_i(-1) has more of the host's atoms off their sites than at -2, so its further carriers may be held by the rearranged host as much as by the defect.", "In HSE06, for Fermi levels from 0.00 to 0.13 eV, the atoms of Sc_Hf–F_i are lowest at the charge +2, by up to 1.99 eV, with an atom on or near another's site. That is taken as another defect and isn't counted, so the charges that are given as stable there are only metastable. There: One O lies between the sites, with 1 O at 1.36 Å and 3 Hf at 2.25 to 2.76 Å. One Sc lies on a 7-fold site of Hf, with 6 O at 2.08 to 2.22 Å and 1 F at 2.22 Å. One F lies on a 3-fold site of O, with 2 Hf at 2.18 to 2.27 Å, 1 Sc at 2.22 Å and 6 O at 2.51 to 2.81 Å. Its largest moments, in μB, are 0.82 on O, 0.53 on O, 0.24 on O and 0.19 on O.", "In HSE06, for Fermi levels from 0.13 to 0.71 eV, the atoms of Sc_Hf–F_i are lowest at the charge +1, by up to 1.72 eV, with an atom on or near another's site. That is taken as another defect and isn't counted, so the charges that are given as stable there are only metastable. There: One O lies between the sites, with 1 O at 1.35 Å and 3 Hf at 2.17 to 2.75 Å. One F lies on a 4-fold site of O, with 3 Hf at 2.21 to 2.44 Å, 1 Sc at 2.31 Å and 7 O at 2.49 to 2.87 Å. One Sc lies on a 7-fold site of Hf, with 6 O at 1.99 to 2.18 Å and 1 F at 2.31 Å. Its largest moments, in μB, are 0.55 on O, 0.20 on O and 0.14 on O.", "Sc_Hf(+1) has a state in which atoms of the host have joined or left their sites to take the further holes, which isn't counted. It would lie under the less positive charges for a Fermi level below 0.90 eV. The state that is given lies 0.98 eV above it.", "Sc_Hf(+2) has a state in which atoms of the host have joined or left their sites to take the further holes, which isn't counted. It would lie under the less positive charges for a Fermi level below 0.68 eV.", "F_i(+1) is metastable: in r²SCAN the same atoms are 1.47 eV lower as another defect, which isn't counted and wasn't itself searched. There: One F lies on a 3-fold site of O, with 3 Hf at 2.15 to 2.26 Å and 5 O at 2.34 to 2.71 Å. One O lies 0.82 Å from a 3-fold site of O, with 1 O at 1.47 Å and 3 Hf at 2.15 to 2.41 Å. Those two atoms are 2.34 Å apart.", "F_i(+1) is metastable: in HSE06 the same atoms are 0.35 eV lower as another defect, which isn't counted and wasn't itself searched. There: One O lies between the sites, with 3 O at 2.05 to 2.28 Å, 3 Hf at 2.27 to 2.74 Å and 1 F at 2.35 Å. One F lies on a 3-fold site of O, with 3 Hf at 2.17 to 2.25 Å and 5 O at 2.35 to 2.66 Å. Those two atoms are 2.35 Å apart. Its largest moments, in μB, are 1.19 on O, 0.42 on O, 0.28 on O and 0.12 on O.", "F_i(0) has more of the host's atoms off their sites than at -1, so its further carriers may be held by the rearranged host as much as by the defect.", "In r²SCAN, at some Fermi levels, the atoms of F_i are lower as another defect of charge +2, which isn't counted. There: One O lies between the sites, with 1 O at 1.40 Å and 3 Hf at 2.16 to 2.76 Å. One F lies on a 3-fold site of O, with 3 Hf at 2.16 to 2.29 Å and 6 O at 2.48 to 2.76 Å. Those two atoms are 4.08 Å apart. Its largest moments, in μB, are 0.46 on O, 0.24 on O, 0.13 on O and 0.12 on O.", "In HSE06 the host traps a hole by itself, 0.10 eV from the band's edge, so a further one that a defect holds no more than 0.05 eV deeper isn't counted."]}, "run_times": ["search of many r²SCAN relaxations, four at a time, in the small cell, 10 runs (96 to 97 atoms): 2,186 to 5,750 s each on 16 vCPUs (AMD EPYC).", "r²SCAN relaxation, in the main cell, 51 runs: 79 to 836 s each on 8 vCPUs (AMD EPYC, Intel Xeon).", "HSE06 band edges, in the primitive cell (12 atoms): 17 s on 32 vCPUs (AMD EPYC).", "r²SCAN band edges, in the primitive cell, 2 runs (12 atoms): 8 to 42 s each on 32 vCPUs (AMD EPYC).", "HSE06 relaxation, in the main cell, 46 runs: 7 to 42 s each on one H100.", "HSE06 relaxation, in the main cell, which ended unfinished, 3 runs: 20 to 48 s each on one H100.", "r²SCAN relaxation, in the large cell: 94 s on 32 vCPUs (AMD EPYC).", "r²SCAN relaxation, in the large cell, 4 runs: 7 to 16 s each on one H100.", "PBE0 relaxation, in the main cell, 5 runs: 6 to 14 s each on one H100.", "PBE0 band edges, in the primitive cell (12 atoms): 15 s on 32 vCPUs (AMD EPYC)."]}